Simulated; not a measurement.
{"formula": "MnS2", "space_group": "Pa-3", "property": "the elastic constants, and the bulk, shear and Young's moduli", "method": {"name": "small strains, starting from the crystal as relaxed in SCAN", "program": "VASP 6.6.1", "run_in": "SCAN", "as_run": ["VASP strained the relaxed crystal, in SCAN."], "in_general": "The cell is strained slightly along each independent direction, its atoms are relaxed, and the elastic constants are read from the stresses, in the ground state's own method and magnetic order. The moduli are Hill's means for a dense polycrystal at 0 K. They say how a perfect crystal gives at first, and nothing of when it yields or breaks. Our DFT code, VASP or ABINIT gives the forces and stresses, and our own scripts fit the constants to them. Outside our DFT code they also relax the atoms, and they correct VASP's stress for its cutoff."}, "notes": ["VASP strained the relaxed crystal, in SCAN."], "values": {"bulk_modulus_in_GPa": 72, "shear_modulus_in_GPa": 41, "Young's_modulus_in_GPa": 102}, "structure": {"cell": {"a": 6.039}, "sites": [["Mn", "4a", 0, 0, 0], ["S", "8c", 0.4001, 0.4001, 0.4001]], "relaxed_in": "SCAN", "starting_structure": "a measured one from the Crystallography Open Database"}, "notes_on_the_results": {"notes": ["Elastic constants in GPa (atoms relaxed under strains of about 1%, averaged over magnetic domains): C₁₁ = 131, C₁₂ = 42.4, C₄₄ = 38.2.", "A polycrystal, by Hill's mean: bulk modulus 72.1 GPa, shear modulus 40.6 GPa, Young's modulus 102 GPa, Poisson's ratio 0.26."]}, "run_times": {"this_calculation": ["The learned potential PET-OMat, finite-difference Hessian to precondition DFT's relaxation, 7 runs (24 atoms): 17 to 20 s each on 4 vCPUs (AMD EPYC), summing to 2.1 min.", "VASP, SCAN relaxation in a fixed cell for the elastic constants, 7 runs (24 atoms, 48 k-points, spin-polarised): from 15 min (2 steps) to 34 min (4 steps) on 32 vCPUs, summing to 3.0 h.", "Together these used 98 vCPU-hours."]}}